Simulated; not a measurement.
{"formula": "Ba2ZnGe2O7", "space_group": "P-42_1m", "property": "point defect", "of": {"defect": "N on O's site", "site": ["O", "2c", 0, 0.5, 0.8421]}, "method": {"name": "r²SCAN supercell at one k-point, searched from several starting structures in PBEsol, relaxed in VASP, given its energies by single points in our DFT code, corrected for its size, and set against HSE06's band edges", "program": "VASP 6.6.1 for the supercells' structures, with our DFT code for their energies, our DFT code for the band edges and the permittivity, our DFT code for the search for higher spins, and pydefect 0.10.1 for the correction", "known_error": "Twenty-four acceptors' levels were 0.26 eV from measured ones on average, and mostly too deep; formation energies were 0.5 eV off for Schottky and Frenkel pairs, nearly all in halides, and a like calculation of neutral oxygen vacancies was 0.8 eV off. All those tests but the oxygen vacancies' had VASP's energies for the supercells, and not our DFT code's. For those energies the cells weren't relaxed again in our DFT code, which would usually change the energies only slightly. A capture's relaxation and emission peak are more sensitive to that."}, "notes": ["The remaining notes are on the crystal's structure and ground state.", "The gap in r²SCAN is typically 20 to 30% too narrow, by our tests."], "caution": "Some of these results are doubtful; see the notes after them.", "values": {"host_band_gap_eV": 5.04, "stable_charges": null, "transition_levels": [{"charges": "+3/+2", "above_valence_band_eV": null, "below_conduction_band_eV": null}, {"charges": "+2/+1", "above_valence_band_eV": null, "below_conduction_band_eV": null}, {"charges": "+1/0", "above_valence_band_eV": null, "below_conduction_band_eV": null}, {"charges": "0/-1", "above_valence_band_eV": 2.19, "below_conduction_band_eV": 2.85}], "formation_energy_with_fermi_level_at_valence_band_top_eV": {"+3": null, "+2": null, "+1": null, "0": 2.83, "-1": 5.03}, "formation_energy_with_fermi_level_in_mid_gap_eV": 2.51, "growth_for_these_energies": {"favours_the_defect": "most", "chemical_potentials_from_elements_at_0_K_eV": {"N": -1.03, "O": -3.14}, "in_equilibrium_with": ["elemental Ge", "N₂ gas at 1000 K and 1 bar", "solid ZnO from the Materials Project", "solid Ba₂GeO₄ from the Materials Project"]}, "unpaired_electrons": {"+3": null, "+2": null, "+1": 0, "0": 1, "-1": 0}, "capture_of_a_carrier": {"charge_before": 0, "captures": "electron", "zero_phonon_line_eV": 2.85, "relaxation_energy_eV": null, "mean_phonon_energy_meV": null, "huang_rhys_factor": null, "classical_barrier_to_nonradiative_capture_eV": null, "emission_peak_if_radiative_eV": null, "emission_width_at_300_K_eV": null}}, "structure": {"cell": {"a": 8.364, "c": 5.574}, "sites": [["Ba", "4e", 0.1652, 0.6652, 0.4924], ["Zn", "2a", 0, 0, 0], ["Ge", "4e", 0.3587, 0.8587, 0.0387], ["O", "2c", 0, 0.5, 0.8421], ["O", "4e", 0.3614, 0.8614, 0.7295], ["O", "8f", 0.0798, 0.183, 0.8134]], "relaxed_in": "r²SCAN", "starting_structure": "a calculated one from the Materials Project"}, "ground_state": {"method": "r²SCAN", "program": "our DFT code", "energy_above_hull_meV_per_atom": 0, "magnetic_order": "none"}, "notes_on_the_results": {"notes": ["Charges from +3 to −1 were calculated, in a supercell of 48 atoms whose images lie 10.1 Å apart. There, at one mean-value k-point, away from Γ, VASP relaxed 20 defect structures with PBEsol, and then, with r²SCAN, the best at each charge that the defect held. A relaxation stops, often at its first step in the second functional, once it is predicted to gain under 4 meV more in the first or 8 meV in the second, and that gain is counted. One that runs out of steps may have up to 50 meV left. The size correction (after Kumagai and Oba) uses a static permittivity of 7.9 to 9.5 by axis. Of three sites it is on the one that is lowest at a charge of −1, by 0.41 and 0.76 eV in PBEsol. Its other charges were started only there, and on another site its levels may differ.", "Aligned by the mean electrostatic potential, HSE06's valence-band top lies 0.92 eV below r²SCAN's, and its conduction-band bottom 0.37 eV above r²SCAN's, whose gap is 3.75 eV with the supercell's settings. Unless it is said below, a deep level stays put while those edges move, so its depth changes by that edge's shift.", "The formation energies and levels are from single points in our DFT code with r²SCAN, at the same k-point, on the structures that VASP relaxed: the perfect cell's and the defect's at charges of +3, +2, +1, 0 and −1. The elements' energies are our DFT code's too, as the chemical potentials are. The structures, the spins, the orbitals that decide which states count and the relaxation that follows a capture are VASP's. So are r²SCAN's own gap and band edges above, and the energy by which the perfect crystal traps a carrier, which therefore compares only roughly with the energies here.", "At a charge of −1, it has 2 Ge at 1.77 Å, where O had 2 Ge at 1.80 Å. At a charge of 0, with one unpaired electron and 71% of the atoms' spin on one N, it has 2 Ge at 1.85 Å, where O had 2 Ge at 1.80 Å. At a charge of +2, with one unpaired electron and 88% of the atoms' spin on one O and one N, it has 1 O at 1.32 Å and 2 Ge at 1.91 to 1.93 Å, where O had 2 Ge at 1.80 Å, and lies 0.4 Å off the site, and one O atom has moved 1.6 Å towards the defect's site. At a charge of +3, with two unpaired electrons and 76% of the atoms' spin on one O and one N, it has 1 O at 1.25 Å, where O had 2 Ge at 1.80 Å (of which 2 Ge are now 2.05 to 2.11 Å away), and lies 0.4 Å off the site, and one O atom has moved 1.6 Å towards the defect's site.", "At a charge of +1 it or the atoms near it can rearrange, but the best such structure that was found seems to miss being stable by 0.60 eV (which isn't settled) where it comes nearest: it has 1 O at 1.56 Å and 2 Ge at 1.84 to 1.88 Å, where O had 2 Ge at 1.80 Å, and one O atom has moved 1.5 Å towards the defect's site.", "Where a closed shell's last filled and first empty orbitals lay close in energy and were at least partly localised, our DFT code relaxed it in r²SCAN both without spin and as a triplet. For the charge of +3, where they lay 0.56 eV apart, the triplet was then relaxed in VASP too, and there it lies 0.10 eV lower than the closed shell, and so takes its place. So the spin at +3 is unsure in r²SCAN. No state with opposed spins and no net moment was sought.", "At a charge of 0 the defect can capture an electron from the conduction-band bottom, which frees 2.85 eV. The energy that the atoms then give to phonons is too sensitive to the small forces that were left on the initial structure, so it isn't given, and nor is what follows from it. Any error in HSE06's gap passes into these energies.", "This method gives each carrier all of its band edge's move from r²SCAN to HSE06, or none of it, though a carrier may really take a part. Carriers that several atoms near the defect share are given none, which may leave the calculated state too low at a charge of +3. So the energy at a charge of +3 turns on that, and isn't settled. That leaves the list of stable charges and the level (+3/+2) unsettled.", "The closed shell at a charge of +1 came out unstable beside a stable open one, from whose structure it wasn't started. So a lower form or spin of it may have been missed, and its energy and levels aren't settled.", "N₂ and O₂ are taken as no richer than at 1000 K and 1 bar, and all else is at 0 K. With the Fermi level less than 0.01 eV below the conduction-band bottom its energy is below zero, so it would form until it had pushed the Fermi level back.", "The size correction reaches 2.0 eV, so the energy at a charge of +3 is less sure. By this method, the last hole at a charge of +3 is bound hardly more deeply, if at all, than one that traps itself in the perfect crystal, which gains 0.68 eV with its self-interaction avoided. So it may belong or pass to the host, and that charge may not be stable. Each charge's spin was chosen at a k-point that splits degenerate levels, and in PBEsol unless another came close there or a triplet was run as above, so a higher one may be the true one. Only the nearest neighbours are listed, so longer bonds may be left out. HSE06 often makes so wide a gap too narrow, by a few tenths of an eV or, in the widest, by over 2 eV, so levels may lie further from one edge or both than is given, and one just inside the true gap may be missed. The edges' error also passes into the formation energies of charged states, and of those with a shallow or localised carrier.", "With two or more holes, this defect may have a lower structure than the search found, since the atoms around it can then bond or move in more ways than were tried. So the values that this is likeliest to change aren't given, and the others are for the structures that were found."]}, "run_times": {"this_property": ["Our DFT code, r²SCAN single point, 7 runs: from 20 s (24 atoms, 24 k-points) to 65 s (48 atoms, 1 k-point, spin-polarised) on 4 vCPUs, summing to 4.3 min.", "Our DFT code, HSE06 single point (24 atoms, 16 k-points): 74 s on 16 vCPUs (AMD EPYC).", "Our DFT code, r²SCAN single point with band energies (24 atoms, 54 k-points, bands at 4 k-points): 30 s on 4 vCPUs (AMD EPYC).", "Our DFT code, r²SCAN DFPT Γ-point phonons, permittivity and Born charges with their ground state (24 atoms, 24 k-points, further k-points of its own for the field's response): 79 s on 16 vCPUs (AMD EPYC).", "pydefect, finite-size charge corrections, 25 runs: 2 to 3 s each on 4 vCPUs (AMD EPYC), summing to 64 s.", "Our DFT code, r²SCAN relaxation of a supercell's atoms, to compare its spins, 2 runs (48 atoms, 1 k-point): 90 s (3 steps) and 4.7 min (spin-polarised, 6 steps) on 4 vCPUs (Intel Xeon).", "Its runs, timed or not, include those on the perfect crystal, and any on an element, but not those behind its hull of competing phases."]}}